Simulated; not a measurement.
{"formula": "La3TiBi5", "space_group": "P6_3/mcm", "property": "dilute substitutional solute", "of": {"solute": "Si"}, "method": {"name": "r²SCAN+rVV10 supercell, relaxed in a fixed cell and corrected for its strain", "program": "dft", "known_error": "In pure non-magnetic metals, plain r²SCAN missed 22 measured heats of solution by 0.13 eV on average and up to 0.5, 32 changes of volume by 0.6 Å³ and up to 3.8, with transition metals' the worst, and 18 bindings with a vacancy by 0.07 eV and up to 0.2, and all three heats at saturation were 0.3 to 0.7 eV too high; no compound was checked."}, "notes": ["One atom of Si took the place of one of Bi or La or Ti in a supercell of 54 atoms that repeats every 9.8 Å, and the atoms were relaxed in the fixed cell. Each of four unlike sites was calculated.", "An element's sites are numbered in the order in which the structure lists them.", "The values leave out spin–orbit coupling."], "caution": "Some of these results are doubtful; see the notes after them.", "structure": {"cell": {"a": 9.751, "c": 6.455}, "sites": [["La", "6g", 0.3813, 0, 0.25], ["Ti", "2b", 0, 0, 0], ["Bi", "4d", "1/3", "2/3", 0], ["Bi", "6g", 0.7496, 0, 0.25]], "relaxed_in": "r²SCAN+rVV10", "starting_structure": "a measured one from the Crystallography Open Database"}, "values": {"replaces": "Bi", "site": ["Bi", "6g", 0.7496, 0, 0.25], "heat_of_solution_from_its_element_eV": 0.54, "chemical_potential_of_the_replaced_atom_for_that_heat_from_its_element_eV": -0.22, "heat_of_solution_at_saturation_eV": 1.64, "change_of_volume_Å3_per_solute_atom": -7.8}, "ground_state": {"method": "r²SCAN+rVV10", "program": "dft", "energy_above_hull_meV_per_atom": 0, "magnetic_order": "none"}, "notes_on_the_results": {"notes": ["Its heat of solution on Bi2 is 0.54 eV, counted from Si (space group Fd-3m). That is for the growth of the host that favours the solute most, with a chemical potential, counted from the element at 0 K, of −0.22 eV for Bi, in equilibrium with solid LaBi from the Materials Project and solid LaTi₃Bi₄ from our own calculations. The heat would be 1.00 eV on Bi1, 1.79 eV on La and 2.11 eV on Ti, in the growth that favours each. So those differences needn't be site preferences. The Si prefers the site of Bi2 to that of La by 1.55 eV where the host is grown poorest in Bi, the site of Bi2 to that of La by 1.03 eV where it is poorest in La, and the site of Bi2 to that of La by 1.21 eV where it is poorest in Ti. At saturation the heat on Bi2 is 1.64 eV, with chemical potentials, counted from the elements at 0 K, of −0.94 eV for Si and −0.05 eV for Bi, in equilibrium with solid LaBi₂ from our own calculations, solid LaBi from the Materials Project and solid Ti₅Si₄ from the Materials Project. That heat depends on how stable solid LaBi₂ really is, for which only a predicted structure was used. The higher the heat at saturation, the less dissolves.", "With the Si on Bi2, relaxing moves the nearest atoms: 2 Ti by 0.13 Å inwards; 4 La by 0.14 Å inwards on average. The Si ends 0.23 Å off the site, and as nearest neighbours has 2 Ti at 2.61 Å and 4 La at 3.07 to 3.45 Å. By the cell's stress and the host's bulk modulus, each atom of Si would shrink the crystal by 7.8 Å³, or 26% of a mean atom's volume. This state has no moments, and no run started with one on the solute.", "On Bi1 the Si would change the volume by −12.1 Å³, and has 2 Bi at 3.14 Å and 6 La at 3.30 Å. On La it would change the volume by −1.3 Å³, ends 0.94 Å off the site, and has 3 Bi at 2.76 Å and 1 Ti at 3.20 Å. On Ti it would change the volume by +5.2 Å³, and has 6 Bi at 3.00 Å and 2 Ti at 3.10 Å.", "No site between the atoms was calculated. Each cell was relaxed again after the Si had been pushed 0.3 Å off its place, so that no symmetry could hold it. That lowered the cell's energy by 0.20 eV for the lone Si on La, and the results above are for that form. A lower form may still have been missed. Zero-point motion and the entropy of vibrations are left out."]}, "run_times": {"this_property": ["Choice of a supercell: 3 s on 16 vCPUs (AMD EPYC).", "r²SCAN+rVV10 single point (18 atoms, 324 k-points): 61 s on 4 vCPUs (Intel Xeon 6975P-C).", "r²SCAN+rVV10 single point, 12 runs: from 16 s (18 atoms, 324 k-points) to 5.7 min (54 atoms, 108 k-points) on 16 vCPUs (AMD EPYC), summing to 23 min.", "r²SCAN+rVV10 relaxation in a fixed cell, 13 runs (54 atoms, 18 k-points): from 33 s (4 steps) to 3.0 min (7 steps) on 16 vCPUs (AMD EPYC), summing to 19 min.", "Together these used 11 vCPU-hours.", "Its runs, timed or not, include those on the perfect crystal, but not any shared ones behind its elements' energies and its competing phases."]}}